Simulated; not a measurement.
{"formula": "Ba3SrTc2N6", "space_group": "P-3m1", "property": "effective masses", "method": {"name": "r²SCAN without spin–orbit coupling or phonons, as the bare bands' conductivity masses, averaged over each edge's carriers at 300 K", "program": "The DFT code and BoltzTraP2 26.3.1", "known_error": "In our tests against HSE06 with spin–orbit coupling, r²SCAN's mean masses were 8% off for the electrons of 12 semiconductors and 13% off for the holes of nine, which were mostly too light."}, "notes": ["A carrier's mass is the harmonic mean over directions.", "The distance to the next band is the least at one k-point, among the states within 0.1 eV of the edge.", "The remaining notes are on the crystal's structure and ground state.", "The gap in r²SCAN is typically 20 to 30% too narrow, by our tests."], "structure": {"cell": {"a": 6.348, "c": 7.376}, "sites": [["Ba", "1a", 0, 0, 0], ["Ba", "2d", "1/3", "2/3", 0.2789], ["Sr", "1b", 0, 0, 0.5], ["Tc", "2d", "1/3", "2/3", 0.7628], ["N", "6i", 0.174, 0.826, 0.7304]], "relaxed_in": "r²SCAN", "starting_structure": "a calculated one from the Alexandria database"}, "values": {"electron_mass_mₑ": 2.4, "electron_masses_by_direction_mₑ": {"in the ab plane": 2.3, "along c": 2.8}, "electron_density_of_states_mass_mₑ": 6.5, "effective_density_of_conduction_states_at_300_K_per_cm3": 4.2e+20, "conduction_bottom_at": "K", "distance_to_the_next_conduction_band_eV": 0.0, "hole_mass_mₑ": 2.5, "hole_masses_by_direction_mₑ": {"in the ab plane": 7.0, "along c": 1.1}, "hole_density_of_states_mass_mₑ": 4.0, "effective_density_of_valence_states_at_300_K_per_cm3": 2e+20, "valence_top_at": "A", "distance_to_the_next_valence_band_eV": 0.19}, "ground_state": {"method": "r²SCAN", "program": "dft", "energy_above_hull_meV_per_atom": 8, "magnetic_order": "none"}, "notes_on_the_results": {"notes": ["The conduction band comes within 0.02 eV of its bottom at A too."]}, "run_times": {"this_property": ["r²SCAN single point with band energies (12 atoms, 36 k-points, bands at 38 k-points): 8 s on 4 vCPUs (AMD EPYC).", "r²SCAN single point with band energies, 4 runs (12 atoms, 36 k-points): from 9 s (bands at 257 k-points) to 22 s (bands at 221 k-points) on 16 vCPUs, summing to 56 s.", "BoltzTraP2, band interpolation and Boltzmann transport (12 atoms, 5 bands, 488 irreducible k-points): 7 s on 4 vCPUs (AMD EPYC).", "Together these used 16 vCPU-minutes."]}}